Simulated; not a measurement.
{"formula": "Y5Al2Sb", "space_group": "I4/mcm", "property": "magnetic moments under pressure", "method": {"name": "r²SCAN, from cells of slightly less and more volume with the shape and atoms relaxed, at 0 K", "program": "dft", "known_error": "In our tests of r²SCAN on three strongly magnetic metals, the net moment's fall with pressure was within 12% of the measured one in two of them, but three times too small in YFe₂, and in 29 crystals whose d ln m/d ln V was 1 or more, another meta-GGA found no magnetic order in half, and typically differed by a factor of two in the rest."}, "notes": ["The values leave out spin–orbit coupling."], "caution": "The crystal's structure or ground state is in some doubt; see the notes after the results.", "structure": {"cell": {"a": 7.991, "c": 13.643}, "sites": [["Y", "4c", 0, 0, 0], ["Y", "16l", 0.163, 0.663, 0.1463], ["Al", "8h", 0.3738, 0.8738, 0], ["Sb", "4a", 0, 0, 0.25]], "relaxed_in": "r²SCAN", "starting_structure": "a calculated one from the Alexandria database"}, "values": {"log_moment_slope_with_log_volume": 2.93, "hydrostatic_bulk_modulus_GPa": 56.6}, "ground_state": {"method": "r²SCAN", "program": "dft", "energy_above_hull_meV_per_atom": 21, "magnetic_order": "ferromagnetic", "kind_of_order_is_decided_in_this_method": false}, "notes_on_the_results": {"notes": ["With 2% less and more volume (steps of 0.02 in ln V), and the shape and atoms relaxed, in the same magnetic order, the pressure changes by +1.15 and −1.11 GPa, which is a bulk modulus of 56.6 GPa. Each 1% of volume changes a by 0.15% and c by 0.70%.", "The integral of the spin density's size, which is 0.27 μB per atom, changes by −6.72% when squeezed and by +4.98% when stretched, so d ln m/d ln V is 2.93. The net moment changes by −0.094 and +0.060 μB per formula unit.", "The remaining notes are on the crystal's structure and ground state.", "The crystal lies 21 meV per atom above another structure of this formula, one from our own calculations in space group Cmcm.", "The magnetic order is undecided, since the lowest states are too close to rank with confidence. DFT often gives a metal weak moments that the real one lacks, so this one's may not be real."]}, "run_times": {"this_property": ["r²SCAN relaxation in a fixed cell, 7 runs (16 atoms, 200 k-points, spin-polarised, 2 steps): 25 to 79 s each on 16 vCPUs, summing to 5.1 min."]}}